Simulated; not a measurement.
{"material": "amorphous SiO₂/largely crystalline HfO₂ with an oxide layer of 75% Ge and 25% Pa", "family": "dipole layers between amorphous silica and largely crystalline hafnia", "design": {"dopant": "Pa", "codopant": "Ge", "share": 75}, "added_cations_1e14_per_cm2": {"Ge": 5.44, "Pa": 1.81}, "method": "Learned potentials made this structure. NEP89 quenched the two films, and PET-MAD relaxed them, and then, with every mass set to 25 u, melted the middle of the stack at 5000 K, held it at 3200 K for 4.5 ps, cooled it to 1400 K in 9 ps and then to 100 K, and relaxed it. r²SCAN at 500 eV (PAW, Γ point, dipole correction) then relaxed it for up to 12 steps, towards 0.12 eV/Å. Atoms tagged 0 stayed where the potentials put them, and those tagged 2 moved as one body. The undoped stacks' and crystalline oxides' values were calculated beforehand in the DFT code, with the same PAW files. A threshold shift is the vacuum step of a blank, which is the same stack with a layer of HfO₂, less this stack's.", "check_against_measurements": "This method missed its check: for six elements, differences between mean shifts were 0.32 V off, where 0.25 was allowed and predicting no change gives 0.44. That supports a large change's direction, and not its size. The other quantities are unchecked. No measured shift was compared for Ge. No measured shift was compared for Pa.", "limits": "There is no silicon channel, gate metal or fixed charge, and the layer was put at the interface by hand. The potentials have no explicit long-range electrostatics. PET-MAD's energies favour large dipoles more than r²SCAN's do, so it probably exaggerates differences between layers. The slab's free faces can set its gap. The melt's height is fixed by an assumed volume for each oxide, which the added thickness mostly repeats.", "note": "This is one small glass. Its step scatters from glass to glass by 0.6 to 1.2 V, depending on the layer, so only the mean of many is a prediction. A state's shares are as the DFT code divides it among the atoms, and another division would give other shares.", "zero_of_the_shifts": "The blank only adds HfO₂ to HfO₂, which should shift nothing, yet its vacuum step lies 0.26 ± 0.05 V from that of the stack with no layer, for an unknown cause. So the zero of these shifts is unsure by about that much, and those from the blank were mostly more negative than the measured ones. This layer's mean shift is negative from the blank and positive from the stack with no layer, so the calculation doesn't show which way it moves a threshold.", "threshold_shift_of_all_cells_V": {"mean": -0.126, "standard_error": 0.066, "cells": 125, "mean_from_the_stack_with_no_layer": 0.135}, "r2SCAN": {"vacuum_step_hafnia_less_silica_eV": -1.702, "slab_gap_eV": 3.48, "highest_filled_state_shares": {"O": 0.93, "Si": 0.01, "Hf": 0.02, "Ge": 0.01, "Pa": 0.03}, "lowest_empty_state_shares": {"O": 0.1, "Si": 0.0, "Hf": 0.01, "Ge": 0.0, "Pa": 0.89}, "threshold_shift_V": 0.285, "largest_force_left_eV_per_angstrom": 0.067, "dopants": {"Ge": {"effective_coordination_number": 4.07, "oxygen_bond_angstrom": 1.766, "share_of_its_oxygens_on_Si": 0.24, "share_of_its_oxygens_on_Hf": 0.64}, "Pa": {"effective_coordination_number": 5.27, "oxygen_bond_angstrom": 2.161, "share_of_its_oxygens_on_Si": 0.5, "share_of_its_oxygens_on_Hf": 0.2}}, "Si_O_Si_bridges": 42, "oxygens_on_one_Si": 12, "O_O_bonds": 0}, "structure_from_the_learned_potentials": {"cell_angstrom": [10.5, 10.5, 29.0], "elements": "O O O O O O Si O O O O O Si Si O O Si O O Si O O Si Si O O O Si O Si Si O O O O O Si O O O Si O O Si Si Si O Si Si Si Si Si O O Si Si O O O O O Si O O Si O O O O O O O Hf O Hf Hf O Hf Hf Hf O Hf O O O O O O O Hf Hf O Hf Hf O O O O Hf O O O Hf O O O O Hf O O O O O Hf O O O Hf Hf Hf O Hf O O O Hf Hf O O O O O O O O O O Hf Hf O O O Hf O Ge O O Ge O O O O O Ge O Pa Ge O O O O O O Ge O Pa O Ge O", "tags": "1101110100001111010000111111010101100110101000101111100111111001100000012111212122221221212121112122112121121112211121111222212211221222212111221111111111111111111111111", "positions_angstrom": [[6.41, 2.98, 11.344], [0.682, 0.691, 14.461], [5.738, 10.232, 6.131], [7.224, 6.534, 12.526], [0.168, 6.718, 14.492], [3.498, 4.119, 15.2], [6.43, 6.566, 7.359], [0.14, 7.083, 11.883], [1.25, 0.537, 7.244], [0.655, 1.933, 5.124], [3.642, 8.702, 6.569], [6.142, 5.999, 8.881], [5.065, 4.347, 15.662], [5.05, 6.72, 9.855], [10.054, 1.339, 8.929], [2.786, 8.056, 11.647], [0.728, 7.141, 7.76], [2.272, 1.89, 9.259], [9.621, 7.134, 5.214], [8.644, 1.46, 8.099], [10.139, 5.967, 7.518], [3.02, 0.403, 5.451], [3.546, 6.79, 12.252], [10.1, 3.267, 12.26], [5.661, 1.243, 13.119], [9.0, 3.321, 11.092], [8.94, 8.834, 10.944], [0.705, 6.167, 13.068], [0.461, 9.756, 5.018], [6.224, 7.78, 12.2], [0.999, 1.764, 8.281], [4.212, 5.913, 11.012], [2.16, 6.698, 7.108], [0.572, 7.541, 9.378], [3.006, 9.938, 9.994], [4.944, 6.432, 6.645], [1.363, 0.512, 5.628], [7.695, 2.379, 9.052], [7.948, 0.814, 11.164], [7.773, 0.113, 7.872], [3.521, 0.839, 9.441], [8.379, 9.39, 5.702], [4.622, 1.414, 10.469], [7.14, 9.61, 6.759], [4.124, 10.233, 6.509], [3.674, 7.267, 7.28], [5.114, 4.931, 17.155], [10.28, 2.947, 6.109], [10.465, 8.221, 10.761], [8.23, 9.929, 11.956], [9.613, 0.994, 14.261], [7.754, 2.366, 10.674], [5.633, 5.359, 14.565], [0.056, 8.493, 7.165], [9.87, 8.713, 5.712], [2.37, 9.575, 11.411], [9.172, 5.699, 16.646], [0.774, 9.561, 11.189], [3.832, 2.938, 12.477], [6.881, 9.211, 12.54], [7.188, 1.026, 18.442], [9.252, 5.818, 6.161], [8.962, 2.128, 6.647], [5.887, 7.862, 10.625], [5.096, 2.156, 11.849], [9.746, 4.379, 5.518], [3.961, 7.389, 8.875], [6.796, 8.162, 7.423], [7.65, 5.815, 6.567], [4.055, 0.388, 8.002], [0.745, 3.134, 7.424], [2.815, 0.118, 12.537], [5.202, 6.614, 22.451], [1.573, 5.713, 16.708], [3.285, 2.86, 19.76], [6.717, 8.832, 16.137], [5.201, 2.73, 23.924], [6.933, 8.135, 19.787], [3.452, 4.026, 23.555], [5.21, 0.278, 18.626], [1.702, 2.73, 23.927], [6.953, 9.277, 23.552], [10.452, 0.247, 22.166], [6.952, 2.776, 21.97], [7.934, 3.548, 17.808], [5.204, 7.982, 23.922], [5.202, 10.422, 23.977], [8.914, 1.456, 15.673], [3.45, 2.775, 21.97], [1.755, 5.38, 18.824], [3.452, 9.276, 23.552], [2.472, 3.559, 17.844], [6.95, 4.026, 23.554], [10.397, 2.803, 19.83], [3.432, 1.286, 18.393], [5.171, 6.936, 20.201], [3.452, 0.248, 22.163], [7.588, 7.422, 15.086], [8.7, 6.612, 22.452], [10.455, 8.027, 21.966], [3.343, 6.939, 18.235], [8.789, 1.571, 20.393], [10.452, 9.274, 23.553], [0.933, 2.425, 11.9], [3.453, 5.499, 22.165], [1.768, 6.885, 20.322], [5.252, 1.876, 20.096], [1.701, 6.612, 22.45], [8.854, 4.091, 20.232], [0.512, 8.992, 17.97], [5.928, 0.133, 15.817], [8.702, 7.981, 23.923], [8.701, 10.423, 23.982], [8.628, 5.387, 18.701], [6.885, 6.628, 18.356], [5.08, 9.553, 20.189], [10.453, 2.774, 21.972], [7.227, 2.743, 19.781], [10.47, 8.172, 19.807], [3.448, 8.23, 19.906], [3.537, 1.31, 15.092], [5.203, 1.363, 22.452], [3.453, 8.025, 21.968], [1.702, 5.172, 23.978], [5.201, 5.172, 23.979], [0.244, 7.244, 16.389], [1.702, 1.362, 22.454], [8.703, 2.732, 23.927], [1.973, 8.198, 15.916], [10.245, 1.079, 18.291], [8.698, 5.172, 23.981], [6.95, 5.498, 22.165], [10.464, 6.604, 18.542], [6.955, 8.027, 21.967], [1.701, 7.981, 23.921], [6.954, 0.25, 22.164], [1.703, 10.422, 23.98], [1.653, 0.139, 18.563], [10.451, 4.026, 23.556], [1.742, 9.423, 20.129], [8.652, 6.944, 20.285], [8.715, 9.371, 19.52], [8.704, 1.364, 22.455], [10.45, 5.498, 22.167], [7.219, 5.983, 14.189], [6.283, 9.096, 18.101], [3.447, 9.429, 18.037], [8.73, 0.072, 18.15], [6.447, 4.55, 19.653], [8.578, 9.484, 16.787], [0.088, 4.699, 12.791], [1.629, 1.521, 20.18], [0.86, 3.321, 15.327], [5.323, 5.567, 18.806], [4.834, 7.464, 13.02], [9.146, 3.602, 16.025], [2.108, 4.088, 16.232], [2.364, 6.013, 13.057], [3.833, 4.801, 19.498], [5.83, 2.899, 15.575], [10.457, 4.076, 18.235], [4.905, 7.929, 16.024], [8.198, 4.581, 14.427], [3.415, 8.057, 16.807], [8.979, 10.312, 13.36], [2.214, 1.913, 13.537], [9.416, 2.442, 13.499], [5.269, 1.393, 14.825], [1.568, 4.016, 20.269]]}, "structure_after_r2SCAN": {"cell_angstrom": [10.5, 10.5, 29.0], "elements": "O O O O O O Si O O O O O Si Si O O Si O O Si O O Si Si O O O Si O Si Si O O O O O Si O O O Si O O Si Si Si O Si Si Si Si Si O O Si Si O O O O O Si O O Si O O O O O O O Hf O Hf Hf O Hf Hf Hf O Hf O O O O O O O Hf Hf O Hf Hf O O O O Hf O O O Hf O O O O Hf O O O O O Hf O O O Hf Hf Hf O Hf O O O Hf Hf O O O O O O O O O O Hf Hf O O O Hf O Ge O O Ge O O O O O Ge O Pa Ge O O O O O O Ge O Pa O Ge O", "tags": "1101110100001111010000111111010101100110101000101111100111111001100000012111212122221221212121112122112121121112211121111222212211221222212111221111111111111111111111111", "positions_angstrom": [[6.527, 2.775, 11.441], [0.88, 0.331, 14.415], [5.738, 10.232, 6.131], [7.283, 6.301, 12.437], [0.393, 6.542, 14.498], [3.788, 3.776, 15.191], [6.43, 6.566, 7.359], [0.234, 6.835, 11.862], [1.25, 0.537, 7.244], [0.655, 1.933, 5.124], [3.642, 8.702, 6.569], [6.142, 5.999, 8.881], [5.363, 4.011, 15.596], [5.049, 6.697, 9.841], [10.062, 1.322, 8.92], [2.909, 7.899, 11.597], [0.728, 7.141, 7.76], [2.276, 1.864, 9.266], [9.621, 7.134, 5.214], [8.644, 1.46, 8.099], [10.139, 5.967, 7.518], [3.02, 0.403, 5.451], [3.642, 6.626, 12.226], [10.286, 3.026, 12.332], [5.801, 0.911, 13.066], [9.148, 3.07, 11.208], [9.005, 8.632, 10.999], [0.841, 5.96, 13.061], [0.461, 9.756, 5.018], [6.293, 7.58, 12.212], [0.999, 1.764, 8.281], [4.276, 5.786, 10.956], [2.16, 6.698, 7.108], [0.611, 7.483, 9.382], [2.945, 9.888, 9.963], [4.944, 6.432, 6.645], [1.363, 0.512, 5.628], [7.74, 2.32, 9.141], [8.035, 0.607, 11.198], [7.773, 0.113, 7.872], [3.51, 0.789, 9.447], [8.379, 9.39, 5.702], [4.665, 1.291, 10.465], [7.14, 9.61, 6.759], [4.124, 10.233, 6.509], [3.674, 7.267, 7.28], [5.537, 4.557, 17.096], [10.28, 2.947, 6.109], [10.53, 8.044, 10.811], [8.301, 9.722, 12.004], [9.823, 0.692, 14.299], [7.867, 2.179, 10.752], [5.843, 5.066, 14.496], [0.056, 8.493, 7.165], [9.87, 8.713, 5.712], [2.444, 9.408, 11.4], [9.551, 5.33, 16.641], [0.836, 9.357, 11.32], [3.994, 2.673, 12.595], [6.993, 8.971, 12.636], [7.624, 0.613, 18.394], [9.252, 5.818, 6.161], [8.962, 2.128, 6.647], [5.887, 7.804, 10.666], [5.217, 1.915, 11.873], [9.746, 4.379, 5.518], [3.961, 7.389, 8.875], [6.796, 8.162, 7.423], [7.65, 5.815, 6.567], [4.055, 0.388, 8.002], [0.745, 3.134, 7.424], [2.982, -0.093, 12.529], [5.644, 6.186, 22.406], [1.922, 5.338, 16.688], [3.722, 2.451, 19.725], [7.119, 8.538, 16.041], [5.643, 2.302, 23.879], [7.356, 7.735, 19.727], [3.893, 3.598, 23.509], [5.645, -0.138, 18.576], [2.144, 2.302, 23.881], [7.395, 8.849, 23.506], [10.894, -0.181, 22.12], [7.393, 2.348, 21.924], [8.348, 3.172, 17.769], [5.646, 7.554, 23.877], [5.643, 9.994, 23.931], [9.192, 1.163, 15.735], [3.891, 2.347, 21.924], [2.157, 4.974, 18.805], [3.894, 8.848, 23.506], [2.86, 3.143, 17.814], [7.391, 3.598, 23.509], [10.834, 2.394, 19.78], [3.873, 0.884, 18.361], [5.593, 6.508, 20.155], [3.894, -0.18, 22.117], [7.899, 7.098, 14.982], [9.141, 6.184, 22.407], [10.897, 7.598, 21.92], [3.767, 6.526, 18.182], [9.224, 1.153, 20.343], [10.894, 8.846, 23.508], [1.125, 2.195, 12.0], [3.895, 5.07, 22.12], [2.207, 6.474, 20.282], [5.692, 1.454, 20.055], [2.143, 6.184, 22.404], [9.275, 3.665, 20.21], [0.952, 8.58, 17.933], [6.265, -0.167, 15.785], [9.144, 7.553, 23.878], [9.143, 9.995, 23.936], [9.048, 4.994, 18.71], [7.312, 6.217, 18.336], [5.533, 9.121, 20.136], [10.894, 2.346, 21.927], [7.654, 2.324, 19.736], [10.901, 7.776, 19.778], [3.882, 7.811, 19.861], [3.792, 0.958, 15.098], [5.645, 0.935, 22.406], [3.895, 7.597, 21.922], [2.143, 4.744, 23.932], [5.643, 4.744, 23.933], [0.635, 6.931, 16.405], [2.143, 0.934, 22.408], [9.145, 2.303, 23.881], [2.399, 7.786, 15.87], [10.691, 0.648, 18.265], [9.14, 4.744, 23.935], [7.392, 5.07, 22.119], [10.871, 6.209, 18.536], [7.397, 7.599, 21.921], [2.143, 7.552, 23.876], [7.396, -0.178, 22.118], [2.144, 9.993, 23.934], [2.105, -0.261, 18.527], [10.892, 3.598, 23.51], [2.18, 9.017, 20.089], [9.08, 6.541, 20.26], [9.145, 8.952, 19.444], [9.145, 0.935, 22.41], [10.891, 5.07, 22.121], [7.41, 5.704, 14.08], [6.733, 8.694, 18.029], [3.884, 9.016, 18.002], [9.167, -0.324, 18.086], [6.874, 4.133, 19.614], [9.022, 9.094, 16.706], [0.232, 4.472, 12.867], [2.066, 1.111, 20.134], [1.17, 2.95, 15.338], [5.749, 5.153, 18.764], [4.916, 7.246, 13.043], [9.414, 3.331, 15.95], [2.425, 3.712, 16.241], [2.485, 5.82, 13.019], [4.263, 4.375, 19.448], [6.128, 2.568, 15.459], [10.862, 3.69, 18.213], [5.334, 7.591, 15.972], [8.402, 4.322, 14.401], [3.844, 7.652, 16.761], [9.073, 10.09, 13.402], [2.412, 1.617, 13.608], [9.654, 2.191, 13.606], [5.511, 1.047, 14.791], [1.996, 3.604, 20.246]]}, "run_times": ["melt and quench of 2 cells with the learned potential PET-MAD, 64 runs (169 atoms): 3,075 to 6,263 s each on 4 vCPUs (AMD EPYC, Intel Xeon).", "r²SCAN relaxation, 128 runs (169 atoms): 196 to 2,552 s each on 16 vCPUs (AMD EPYC, Intel Xeon).", "HSE06 single point, 4 runs (169 atoms): 433 to 587 s each on 16 vCPUs (AMD EPYC)."]}